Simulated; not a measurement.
{"formula": "Ta3Zn", "space_group": "P4/mmm", "property": "orbital make-up of the electronic states", "method": {"name": "r²SCAN, with Löwdin's projections of the states", "program": "our DFT code", "known_error": "In our tests on 61 crystals, our DFT code and VASP agreed within 0.05 eV on a centre and 1 point on a share nine times in ten, but another choice of orbitals often changes a share by 10 to 60% of itself, and typically moves a centre by 0.1 eV, or by 0.3 for an early metal's d and 0.7 for a metal's p."}, "notes": ["Our DFT code projects the states on free atoms' orbitals, made orthogonal by Löwdin's method, and our own script averages over energy, so counts and shares are approximate.", "A shell's centre is the mean energy of the middle 80% of its filled states, over all its element's atoms, and its marks are the means around their 10% and 90% points. Its count includes its share of the bonds, so a formally empty shell has one too.", "In our tests against measurement (in arXiv:1505.05245 and arXiv:2007.11150), r²SCAN put the d states of Zn and Cd 1.6 to 3.2 eV too high.", "Energies are from the Fermi level, and states are counted down to −17 eV. A shell may have gaps between its marks, so its centre is a mean and needn't be a level. Weight in a distant band can pull a mark far out, and the centre too.", "Densities of states are of both spins, and are converged to about 5%, except beside narrow peaks and in dips. Those at the Fermi level are averaged over about 0.1 eV, so beside a steep edge they take in its tail.", "The rest of the states lies in shells that aren't named, such as most elements' outer s, or in no orbital, as between the atoms. Most metals' empty p shells aren't projected on, so their neighbours' counts and shares take in part of that weight.", "These states are calculated without spin–orbit coupling, which would split Ta 5d."], "values": {"filled_shells": {"Ta 5d": {"electrons_per_atom": 4.2, "centre_eV": -1.93, "lower_mark_eV": -4.4, "upper_mark_eV": -0.5}, "Zn 3d": {"electrons_per_atom": 9.9, "centre_eV": -7.23, "lower_mark_eV": -7.4, "upper_mark_eV": -7.0}}, "states_at_the_fermi_level_per_eV_per_atom": 0.78, "mean_states_per_eV_per_atom_in_ranges_from_the_fermi_level": {"−1.5 to 0 eV": 1.1, "−0.3 to 0 eV": 0.84, "0 to 0.3 eV": 0.59, "0 to 1.5 eV": 0.57}, "shares_at_the_fermi_level_percent": {"Ta 5d": 76, "Zn 3d": 1, "the rest": 23}, "states_at_the_fermi_level_per_eV_per_atom_of_its_element": {"Ta 5d": 0.79, "Zn 3d": 0.019}}, "structure": {"cell": {"a": 3.342, "c": 6.077}, "sites": [["Ta", "1a", 0, 0, 0], ["Ta", "2h", 0.5, 0.5, 0.2539], ["Zn", "1b", 0, 0, 0.5]], "relaxed_in": "r²SCAN", "starting_structure": "a calculated one from the Alexandria database"}, "ground_state": {"method": "r²SCAN", "program": "our DFT code", "energy_above_hull_meV_per_atom": 75, "magnetic_order": "none"}, "notes_on_the_results": {"notes": ["Within 1.5 eV of the Fermi level the density of states, per eV and atom and averaged over about 0.1 eV, is highest (1.64) at −1.20 eV. It stays above half of that from −2.08 to −0.23 eV, which reaches beyond those 1.5 eV. Within 1.5 eV of the Fermi level it is lowest (0.40) at +0.40 eV."]}, "run_times": {"this_property": ["Our DFT code, r²SCAN single point with density of states (4 atoms, 726 k-points, 4,400-point k-mesh for the density of states): 19 s on 4 vCPUs (AMD EPYC)."]}}